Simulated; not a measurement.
{"formula": "WO3", "space_group": "P6_3cm", "property": "quasiparticle band gap", "method": {"name": "G₀W₀ from r²SCAN, without phonons or spin–orbit coupling, but for the values that name the coupling", "program": "dft", "known_error": "In our tests on 47 oxides of early transition metals, G₀W₀ from r²SCAN was nearly always too wide: by 0.3 eV on average against ten band gaps, and by 1.2 against 37 edges of absorption. With Ti, V or Cr that is probably partly because our basis is incomplete."}, "notes": ["For the gap with spin–orbit coupling, each band edge is moved as the coupling moves it in r²SCAN.", "Excitons absorb light below this gap: by some tens of meV in a covalent semiconductor, by up to several tenths of an eV in an oxide, and by 1 to 4 eV where molecular ions or separate groups, such as NO₂⁻ or VO₄³⁻, hold them.", "The DFT code gives the quasiparticle levels, and our own scripts extrapolate them in plane waves and k-points and interpolate them onto a denser mesh of k-points.", "Coordinates of k are in the reciprocal axes of the conventional cell."], "caution": "Some of these results are doubtful; see the notes after them.", "structure": {"cell": {"a": 7.385, "c": 7.674}, "sites": [["W", "6c", 0.471, 0, 0], ["O", "6c", 0.4969, 0, 0.2303], ["O", "12d", 0.2086, 0.4253, 0.4775]], "relaxed_in": "r²SCAN", "starting_structure": "a calculated one from the Materials Project"}, "values": {"band_gap_eV": 3.61, "gap_type": "direct, or nearly so", "valence_top_at": "Γ", "conduction_bottom_at": "Γ", "least_direct_gap_eV": 3.61, "numerical_error_eV": 0.07, "quasiparticle_weight_at_valence_top": 0.73, "quasiparticle_weight_at_conduction_bottom": 0.79, "gap_between_the_same_states_in_r²SCAN_eV": 2.41, "gap_between_the_same_states_with_bare_exchange_eV": 11.6, "band_gap_with_spin_orbit_eV": 3.45, "gap_type_with_spin_orbit": "indirect, but nearly direct", "conduction_bottom_with_spin_orbit_at": "near k = (0.1, 0.09, 0)", "least_direct_gap_with_spin_orbit_eV": 3.47}, "measured": ["Measured on WO3 (monoclinic): band gap 2.6 eV (approximate value).", "Measured on WO3 (P21/c): band gap 2.62 eV.", "Measured on WO3 (phase not stated): band gap 2.6 eV (direct).", "Measured on WO3 (P21/c): smallest direct gap 3.5 eV (direct optical gap, photoelectrochemical)."], "ground_state": {"method": "r²SCAN", "program": "dft", "energy_above_hull_meV_per_atom": 11, "band_gap_eV": 2.4, "band_gap_with_spin_orbit_eV": 2.25, "magnetic_order": "none"}, "notes_on_the_results": {"notes": ["Other k-points, in another valley or along a flat band, lie so near an edge in energy that whether the gap is direct is too close to tell. Taken at face value, the valence band is 0.02 eV lower at M than at Γ.", "On 27 k-points, with the screening and the empty bands cut off at 100 eV, G₀W₀'s gap is an unconverged 3.41 eV. Extrapolating the mesh, from 8 and 27 points, changes that by −0.01 eV. Extrapolating the basis, by runs with harder PAW files and cutoffs of up to 260 eV on a coarser mesh, and by a remainder that is fitted to higher cutoffs in small cells, changes it by +0.21 eV. The numerical error is about ±0.07 eV, mostly from the basis.", "The remaining notes are on the crystal's structure and ground state.", "The crystal lies 11 meV per atom above another structure of this formula, a measured one (COD 2106293) in space group P-1."]}, "run_times": {"this_property": ["G₀W₀@r²SCAN quasiparticle energies with their ground state, 3 runs (24 atoms): from 12 s (4 k-points, 919 bands, 100 eV screening cutoff) to 36 s (4 k-points, 1,024 bands, 105 eV screening cutoff) on 4 vCPUs (AMD EPYC), summing to 79 s.", "G₀W₀@r²SCAN quasiparticle energies with their ground state, 2 runs (24 atoms): 35 s (4 k-points, 1,882 bands, 165 eV screening cutoff) and 93 s (3×3×3 k-mesh, 919 bands, 100 eV screening cutoff) on 16 vCPUs (Intel Xeon).", "G₀W₀@r²SCAN quasiparticle energies with their ground state (24 atoms, 4 k-points, 3,588 bands, 260 eV screening cutoff): 68 s on 60 vCPUs (AMD EPYC).", "r²SCAN single point with band energies, 2 runs (24 atoms, 3×3×3 k-mesh): 5 s (bands at 3 k-points) and 6 s (bands at 5 k-points) on 4 vCPUs (AMD EPYC).", "r²SCAN+SOC single point with band energies (24 atoms, 3×3×3 k-mesh, with a search for the band edges over many further k-points): 28 s on 16 vCPUs (Intel Xeon).", "Together these used 1.9 vCPU-hours."]}}